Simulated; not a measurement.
{"formula": "YNi2Ge", "space_group": "Pnma", "property": "relaxed structure and formation energy", "method": {"name": "r²SCAN", "program": "dft", "known_error": "On alloys and other crystals with few anions or none in our tests, it missed measured formation enthalpies by 0.05 eV per atom and volumes by 1.5% on average. Its competing phases and elements may have used any of our builds. Put on one zero, their energies agreed within 0.13 meV per atom in nine of ten, but about one magnetic run in fifty ended in another state."}, "notes": ["A learned potential took the relaxation's first steps, and DFT finished it. No distortion of lower symmetry was looked for, except any that an order of spins or orbitals brings, so the crystal may be unstable against one.", "The hull is built from a list of measured and predicted phases of these elements, in the same method. Most of those were relaxed by a learned potential and then loosely by DFT, which in a few left the potential's cell as it was.", "In our tests the cohesive energies of 22 transition metals missed by 0.4 eV per atom on average, and a compound carries its elements' errors in proportion.", "The states at the Fermi level are averaged over about 0.1 eV.", "The formation energy is relative to hcp Y (ferromagnetic in r²SCAN, unlike the real metal; the moments lower that metal by about 40 meV per Y atom), ferromagnetic fcc Ni and diamond Ge.", "Our list of phases has no other structure of this formula, so none was compared."], "structure": {"cell": {"a": 7.124, "b": 6.433, "c": 5.483}, "sites": [["Y", "4c", 0.0319, 0.25, 0.1547], ["Ni", "8d", 0.1715, 0.0582, 0.5844], ["Ge", "4c", 0.375, 0.25, 0.8457]], "relaxed_in": "r²SCAN", "before_relaxation": {"source": "a calculated one from the Alexandria database", "space_group": "Pnma", "cell": {"a": 7.157, "b": 6.52, "c": 5.519}, "sites": [["Y", "4c", 0.0303, 0.25, 0.1525], ["Ni", "8d", 0.1731, 0.0577, 0.5846], ["Ge", "4c", 0.3758, 0.25, 0.8478]]}}, "values": {"formation_energy_eV_per_atom": -0.616, "energy_above_hull_meV_per_atom": 39, "cohesive_energy_eV_per_atom": 4.94, "band_gap_eV": 0.0, "states_at_fermi_level_per_eV_per_atom": 0.44, "unenhanced_sommerfeld_coefficient_mJ_per_K2_per_mol_of_atoms": 1.03, "density_g_per_cm3": 7.37, "volume_Å3_per_atom": 15.7, "magnetic_order": "none", "dimensions_of_bonding": 3, "is_polar": false, "nearest_neighbours_Å": {"Ni–Ge": 2.38, "Y–Ni": 2.84}, "neighbours": {"Y": "10 Ni at 2.84 to 3.51 Å, 3 Ge (2 at 2.96 and 1 at 2.97 Å) and 4 Y (2 at 3.66 and 2 at 3.71 Å) [2 more Ge at 3.45 Å]", "Ni": "3 Ge (1 at 2.38, 1 at 2.40 and 1 at 2.48 Å), 4 Ni (1 at 2.47, 1 at 2.72 and 2 at 3.05 Å) and 4 Y (2 at 2.84, 1 at 2.92 and 1 at 3.14 Å)", "Ge": "6 Ni (2 at 2.38, 2 at 2.40 and 2 at 2.48 Å) and 3 Y (2 at 2.96 and 1 at 2.97 Å) [2 more Y at 3.45 Å]"}, "shortest_distances_of_other_pairs_Å": {"Ge–Ge": 3.71}, "lowest_mixture_of_other_formulas": [{"formula": "YNi4Ge", "space_group": "Cmmm", "share_of_atoms": 0.5, "formation_energy_eV_per_atom": -0.48, "structure_is_by_analogy": true}, {"formula": "YNiGe", "space_group": "Pnma", "share_of_atoms": 0.5, "formation_energy_eV_per_atom": -0.831, "structure_is_from": "the Materials Project"}], "energy_above_that_mixture_meV_per_atom": 39}, "notes_on_the_results": {"notes": ["The relaxed crystal is itself among the listed phases, one built by analogy with a form of YPd₂Ge.", "No lower state came from starting with parallel spins."]}, "run_times": {"relaxation_and_ground_state": ["The learned potential PET-OMat, first guess at the structure, which DFT may not use (16 atoms): 22 s on 4 vCPUs (AMD EPYC).", "r²SCAN single point, 2 runs (16 atoms): 11 s (144 k-points, light settings) and 16 s (48 k-points, spin-polarised) on 4 vCPUs (AMD EPYC).", "r²SCAN single point, 3 runs (16 atoms): from 7 s (360 k-points) to 14 s (144 k-points, spin-polarised, light settings) on 16 vCPUs, summing to 33 s.", "r²SCAN relaxation (16 atoms, 160 k-points, 6 steps): 9 s on 16 vCPUs (AMD EPYC).", "r²SCAN single point with band energies (16 atoms, 180 k-points, bands at 180 k-points): 14 s on 16 vCPUs (AMD EPYC).", "Together these used 18 vCPU-minutes."]}}